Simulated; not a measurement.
{"material": "amorphous Ti₅₃Ta₃₀Al₁₇ oxide", "nominal_atomic_percent": {"Al": 5.55, "O": 67.37, "Ta": 9.79, "Ti": 17.29}, "how_its_cells_were_made": "The learned potential PET-MAD-S 1.6 cooled 6 melts of about 102 atoms (starting temperature 3500 to 4400 K) at 77 to 98 K/ps, with its pressure corrected to DFT's, to 45% of their starting temperature, and then to 300 K in a few ps. VASP, in r²SCAN+rVV10 without spin, then relaxed each glass's atoms and volume at 0 K. Springs kept the hot anions from pairing. So fast a quench leaves more disorder than a real glass has, and the composition may really crystallise or unmix.", "cell": "Number 1 of 6. One cell's values scatter about the glass's.", "atoms_in_the_cell": {"Al": 6, "O": 68, "Ta": 10, "Ti": 17}, "structure": {"method": "A learned potential's quench, last relaxed in r²SCAN+rVV10 by our DFT code.", "cubic_cell_side_angstrom": 10.824, "positions_angstrom": {"Al": [[2.16, 2.14, 10.77], [3.22, 5.05, 0.76], [4.38, 5.35, 3.63], [2.49, 8.14, 4.07], [10.28, 0.61, 9.45], [1.46, 4.3, 3.2]], "O": [[0.15, 5.0, 2.19], [10.26, 10.05, 5.35], [1.77, 0.53, 5.25], [10.39, 3.98, 9.31], [0.8, 3.07, 0.66], [0.55, 8.42, 0.6], [8.69, 3.87, 3.29], [0.94, 7.91, 8.99], [3.97, 7.21, 3.72], [10.05, 1.51, 4.8], [6.74, 3.68, 4.87], [5.85, 5.99, 4.68], [2.0, 6.51, 7.1], [1.24, 7.35, 3.23], [8.65, 6.19, 4.76], [3.15, 3.71, 10.46], [6.69, 1.35, 4.23], [7.05, 0.49, 9.45], [1.55, 2.57, 3.38], [7.54, 8.02, 6.25], [10.58, 7.71, 6.22], [5.13, 9.54, 5.26], [4.86, 5.69, 0.52], [8.27, 9.8, 3.27], [3.03, 4.83, 2.5], [4.96, 2.55, 7.05], [9.31, 1.64, 10.53], [5.86, 3.33, 9.88], [4.13, 4.01, 4.81], [2.01, 6.27, 0.44], [8.21, 3.93, 0.48], [5.74, 4.51, 2.58], [9.52, 9.81, 9.52], [2.4, 8.75, 5.73], [6.93, 5.99, 10.1], [6.36, 8.55, 9.27], [2.9, 4.32, 7.73], [3.09, 9.71, 3.44], [3.0, 9.58, 9.63], [7.6, 10.12, 0.98], [8.78, 1.31, 2.8], [4.7, 7.22, 6.7], [5.96, 8.1, 1.06], [3.41, 1.64, 9.29], [7.62, 5.46, 7.24], [1.04, 10.19, 7.59], [6.42, 8.12, 3.42], [10.28, 5.14, 6.92], [3.76, 7.12, 9.39], [9.15, 7.29, 8.46], [2.82, 1.23, 1.35], [8.45, 8.06, 0.13], [0.63, 10.79, 2.78], [3.67, 0.04, 7.2], [9.98, 1.26, 7.82], [7.52, 6.13, 2.02], [5.15, 5.05, 8.28], [5.41, 10.43, 2.42], [8.72, 3.03, 6.19], [10.2, 6.13, 0.07], [0.71, 2.91, 6.8], [1.42, 4.92, 4.84], [6.67, 1.83, 1.19], [8.01, 3.19, 8.69], [1.14, 0.93, 9.82], [9.52, 7.65, 2.48], [3.5, 8.47, 1.11], [3.96, 1.24, 4.39]], "Ta": [[5.92, 7.86, 5.37], [2.24, 8.05, 10.6], [4.23, 3.24, 8.67], [7.51, 2.09, 10.3], [8.32, 2.42, 4.43], [7.41, 5.22, 3.79], [2.29, 0.93, 3.09], [10.19, 4.19, 0.29], [7.84, 8.35, 2.02], [9.01, 6.68, 6.64]], "Ti": [[7.68, 9.64, 9.99], [1.25, 4.66, 6.55], [0.23, 6.87, 1.88], [5.52, 7.32, 10.29], [1.17, 8.28, 7.08], [6.54, 4.91, 0.97], [3.51, 10.49, 5.5], [5.11, 2.62, 5.17], [0.21, 0.61, 6.2], [6.95, 4.75, 8.7], [9.89, 10.75, 3.67], [4.72, 8.81, 2.5], [2.49, 0.08, 8.64], [3.7, 6.21, 7.77], [9.81, 3.18, 7.61], [10.02, 7.79, 9.93], [7.01, 0.55, 2.45]]}}, "density": {"method": "The volume that VASP's r²SCAN+rVV10 gave after the learned potential's quench.", "known_error": "It was 4% from the measured density (root mean square) in 45 oxide glasses and dense films.", "g_per_cm3": 5.07}, "thermal_conductivity": {"method": "Calculated by the harmonic theory of Allen and Feldman, in r²SCAN+rVV10 without spin, by our plane-wave PAW DFT code. That relaxed the cell's atoms again at its volume, to 0.003 eV/Å, and found its force constants by perturbation theory, at 500 eV and Γ. They were interpolated to 4×4×4 wavevectors, with the long-ranged forces of the Born charges. A mode's diffusivity sums its couplings to the others by the heat flux, and we gave that sum's delta function a Gaussian's standard deviation of 1.2 meV, which is four spacings of the lower half of the modes. The modes have Bose–Einstein statistics, and the structure is frozen at every temperature. Anharmonicity, the long free paths of sound waves, any electrons' heat and a film's interfaces are left out.", "known_error": "It usually reads low, and it failed its check on films. For about 55 bulk oxide glasses at room temperature, it gave a median 0.8 of the measured value, and 0.65 to 1.1 for eight in ten. About a quarter of those were measured as diffusivities, which we multiplied by our own heat capacities. For 19 oxide and nitride films the median was 0.8 too, but that range was 0.5 to 1.6, and it predicted the changes between one laboratory's films no better than assuming none. In–Zn and In–Ga–Zn oxides read 0.45 to 0.75, and no oxide of Hf or Zr could be checked. Other temperatures are nearly unchecked, and the cold values can be much lower still, as Si₃N₄'s was at 100 K.", "at_300_k_w_per_m_k": 0.873, "along_x_y_and_z_at_300_k_w_per_m_k": [0.888, 0.861, 0.871], "by_temperature_w_per_m_k": {"100 K": 0.389, "150 K": 0.566, "200 K": 0.7, "250 K": 0.8, "300 K": 0.873, "400 K": 0.97, "500 K": 1.03, "600 K": 1.06}}, "dielectric_response": {"method": "Perturbation theory in r²SCAN+rVV10 by our DFT code, on a shifted 2×2×2 mesh, with the ions' part from the harmonic modes at Γ. One soft mode can dominate that part in a cell.", "known_error": "These weren't themselves checked against measurements. In 356 oxide cells both constants were a median 2% above those of a method in VASP, whose static constant erred by about 25% against measured oxides. That one was 1.6 to 1.8 times too high for five of nine films with much La or Zr, and only 0.4 to 0.6 of the four highest measured constants, those of Nb₂O₅, SrTa₂O₆, LaLuO₃ and a bismuth borate.", "electronic_dielectric_constant": 4.47, "static_dielectric_constant": 19.4, "mean_born_charges_e": {"Al": 3.29, "O": -2.45, "Ta": 6.28, "Ti": 4.93}}, "run_times": ["r²SCAN+rVV10 relaxation, perturbation theory with a field and Allen–Feldman sums in our DFT code (101 atoms): 563 s on 16 vCPUs (AMD EPYC)."]}